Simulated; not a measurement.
{"formula": "C16H20CuMo6N6O22", "space_group": "P-1", "property": "electric field gradients and quadrupole couplings", "method": {"name": "r²SCAN+rVV10", "program": "dft", "known_error": "In our tests on 74 crystals, none a known magnet or with a U, 83 quadrupole couplings lay typically 10% from the measured ones, but small ones can be far off, and in four salts with nearly degenerate d orbitals Fe's Mössbauer splittings were mostly 1.6 to 3 times too large."}, "notes": ["The gradients are for atoms at rest. Vzz is the tensor's principal value of largest size. A coupling is the size of eQVzz/h, for the isotope's tabulated quadrupole moment Q (Stone, IAEA, INDC(NDS)-0833, 2021). A site's number counts its element's sites in the structure's order.", "The gradients are those of the magnetic state, whose order, uneven filling of the orbitals or slight distortion can give a site a gradient or an asymmetry that the structure's symmetry forbids. Where it makes a site's atoms differ, the largest is given. An NQR line leaves out the hyperfine field of that order, which would split it.", "Our tests had no ²H, and no ¹⁴N in a molecule. Where water or a CH₃, NH₃ or NH₄ group turns, a measured coupling is an average, and can be far smaller.", "The remaining notes are on the crystal's structure and ground state.", "r²SCAN binds monovalent Cu in oxides too weakly against divalent Cu and the metal, by about 0.1 eV for each Cu atom in our test against measurement. So it makes Cu₂O unstable against CuO and Cu, though the real one is stable.", "Without a U, the gap in r²SCAN+rVV10 of a compound with moments on an open d shell can be several times too narrow.", "r²SCAN+rVV10 can choose the wrong magnetic order, or give one to a crystal that really has none."], "caution": "Some of these results are doubtful; see the notes after them.", "values": {"sites": {"Cu": {"Vzz_1e21_V_per_m2": -19.1, "asymmetry": 0.7, "Vzz_axis": "towards a neighbouring O", "isotope": "63Cu", "quadrupole_coupling_size_MHz": 102, "highest_NQR_line_MHz": 54.8}, "Mo1": {"Vzz_1e21_V_per_m2": -8.89, "asymmetry": 0.16, "isotope": "95Mo", "quadrupole_coupling_size_MHz": 4.73, "highest_NQR_line_MHz": 1.41}, "Mo2": {"Vzz_1e21_V_per_m2": 6.31, "asymmetry": 0.06, "isotope": "95Mo", "quadrupole_coupling_size_MHz": 3.36, "highest_NQR_line_MHz": 1.01}, "Mo3": {"Vzz_1e21_V_per_m2": -7.6, "asymmetry": 0.76, "isotope": "95Mo", "quadrupole_coupling_size_MHz": 4.04, "highest_NQR_line_MHz": 1.11}, "C1": {"Vzz_1e21_V_per_m2": -2.63, "asymmetry": 0.61}, "C2": {"Vzz_1e21_V_per_m2": 2.85, "asymmetry": 0.32}, "C3": {"Vzz_1e21_V_per_m2": -2.2, "asymmetry": 0.17}, "C4": {"Vzz_1e21_V_per_m2": 1.71, "asymmetry": 0.4}, "C5": {"Vzz_1e21_V_per_m2": -3.77, "asymmetry": 0.83}, "C6": {"Vzz_1e21_V_per_m2": 3.5, "asymmetry": 0.39}, "C7": {"Vzz_1e21_V_per_m2": 2.67, "asymmetry": 0.2}, "C8": {"Vzz_1e21_V_per_m2": -3.53, "asymmetry": 0.79}, "O1": {"Vzz_1e21_V_per_m2": 4.79, "asymmetry": 0.17, "isotope": "17O", "quadrupole_coupling_size_MHz": 2.96, "highest_NQR_line_MHz": 0.884}, "O2": {"Vzz_1e21_V_per_m2": 4.02, "asymmetry": 0.65, "isotope": "17O", "quadrupole_coupling_size_MHz": 2.49, "highest_NQR_line_MHz": 0.697}, "O3": {"Vzz_1e21_V_per_m2": -3.77, "asymmetry": 0.86, "isotope": "17O", "quadrupole_coupling_size_MHz": 2.33, "highest_NQR_line_MHz": 0.631}, "O4": {"Vzz_1e21_V_per_m2": 5.11, "asymmetry": 0.07, "isotope": "17O", "quadrupole_coupling_size_MHz": 3.16, "highest_NQR_line_MHz": 0.948}, "O5": {"Vzz_1e21_V_per_m2": 5.25, "asymmetry": 0.18, "isotope": "17O", "quadrupole_coupling_size_MHz": 3.25, "highest_NQR_line_MHz": 0.968}, "O6": {"Vzz_1e21_V_per_m2": -13.7, "asymmetry": 0.68, "isotope": "17O", "quadrupole_coupling_size_MHz": 8.46, "highest_NQR_line_MHz": 2.36}, "O7": {"Vzz_1e21_V_per_m2": 3.03, "asymmetry": 0.2, "isotope": "17O", "quadrupole_coupling_size_MHz": 1.87, "highest_NQR_line_MHz": 0.558}, "O8": {"Vzz_1e21_V_per_m2": 3.05, "asymmetry": 0.25, "isotope": "17O", "quadrupole_coupling_size_MHz": 1.89, "highest_NQR_line_MHz": 0.559}, "O9": {"Vzz_1e21_V_per_m2": 4.07, "asymmetry": 0.48, "isotope": "17O", "quadrupole_coupling_size_MHz": 2.52, "highest_NQR_line_MHz": 0.727}, "O10": {"Vzz_1e21_V_per_m2": 4.31, "asymmetry": 0.38, "isotope": "17O", "quadrupole_coupling_size_MHz": 2.67, "highest_NQR_line_MHz": 0.78}, "O11": {"Vzz_1e21_V_per_m2": -3.3, "asymmetry": 0.97, "isotope": "17O", "quadrupole_coupling_size_MHz": 2.05, "highest_NQR_line_MHz": 0.544}, "N1": {"Vzz_1e21_V_per_m2": 7.13, "asymmetry": 0.6, "isotope": "14N", "quadrupole_coupling_size_MHz": 3.52, "highest_NQR_line_MHz": 3.17}, "N2": {"Vzz_1e21_V_per_m2": -6.33, "asymmetry": 0.89, "isotope": "14N", "quadrupole_coupling_size_MHz": 3.13, "highest_NQR_line_MHz": 3.04}, "N3": {"Vzz_1e21_V_per_m2": 1.82, "asymmetry": 0.84, "isotope": "14N", "quadrupole_coupling_size_MHz": 0.9, "highest_NQR_line_MHz": 0.864}, "H1": {"Vzz_1e21_V_per_m2": 3.27, "asymmetry": 0.15, "isotope": "2H", "quadrupole_coupling_size_MHz": 0.226, "highest_NQR_line_MHz": 0.178}, "H2": {"Vzz_1e21_V_per_m2": 2.69, "asymmetry": 0.09, "isotope": "2H", "quadrupole_coupling_size_MHz": 0.186, "highest_NQR_line_MHz": 0.143}, "H3": {"Vzz_1e21_V_per_m2": 2.87, "asymmetry": 0.08, "isotope": "2H", "quadrupole_coupling_size_MHz": 0.198, "highest_NQR_line_MHz": 0.152}, "H4": {"Vzz_1e21_V_per_m2": 2.8, "asymmetry": 0.07, "isotope": "2H", "quadrupole_coupling_size_MHz": 0.193, "highest_NQR_line_MHz": 0.149}, "H5": {"Vzz_1e21_V_per_m2": 2.92, "asymmetry": 0.06, "isotope": "2H", "quadrupole_coupling_size_MHz": 0.201, "highest_NQR_line_MHz": 0.154}, "H6": {"Vzz_1e21_V_per_m2": 3.37, "asymmetry": 0.12, "isotope": "2H", "quadrupole_coupling_size_MHz": 0.233, "highest_NQR_line_MHz": 0.182}, "H7": {"Vzz_1e21_V_per_m2": 2.99, "asymmetry": 0.11, "isotope": "2H", "quadrupole_coupling_size_MHz": 0.206, "highest_NQR_line_MHz": 0.161}, "H8": {"Vzz_1e21_V_per_m2": 2.79, "asymmetry": 0.08, "isotope": "2H", "quadrupole_coupling_size_MHz": 0.193, "highest_NQR_line_MHz": 0.149}, "H9": {"Vzz_1e21_V_per_m2": 3.73, "asymmetry": 0.1, "isotope": "2H", "quadrupole_coupling_size_MHz": 0.258, "highest_NQR_line_MHz": 0.2}, "H10": {"Vzz_1e21_V_per_m2": 2.83, "asymmetry": 0.07, "isotope": "2H", "quadrupole_coupling_size_MHz": 0.196, "highest_NQR_line_MHz": 0.15}}}, "structure": {"cell": {"a": 7.606, "b": 9.802, "c": 10.322, "alpha": 106.11, "beta": 92.3, "gamma": 98.62}, "sites": [["Cu", "1a", 0, 0, 0], ["Mo", "2i", 0.0072, 0.8996, 0.6148], ["Mo", "2i", 0.3031, 0.1963, 0.6412], ["Mo", "2i", 0.491, 0.077, 0.359], ["C", "2i", 0.1542, 0.7247, 0.8856], ["C", "2i", 0.1705, 0.6103, 0.2955], ["C", "2i", 0.1841, 0.6463, 0.0657], ["C", "2i", 0.2133, 0.6156, 0.9289], ["C", "2i", 0.2186, 0.5393, 0.3855], ["C", "2i", 0.2254, 0.5726, 0.1642], ["C", "2i", 0.3254, 0.461, 0.128], ["C", "2i", 0.373, 0.3959, 0.2229], ["O", "2i", 0.0008, 0.7203, 0.5918], ["O", "2i", 0.0208, 0.0314, 0.2145], ["O", "2i", 0.0471, 0.128, 0.593], ["O", "2i", 0.2542, 0.9568, 0.6191], ["O", "2i", 0.2607, 0.0922, 0.4146], ["O", "2i", 0.2545, 0.1059, 0.0134], ["O", "2i", 0.3096, 0.235, 0.8154], ["O", "2i", 0.3329, 0.3599, 0.6076], ["O", "2i", 0.4264, 0.7451, 0.6201], ["O", "2i", 0.449, 1.0042, 0.187], ["O", "2i", 0.4817, 0.8737, 0.4028], ["N", "2i", 0.0921, 0.8163, 0.9882], ["N", "2i", 0.1091, 0.7668, 0.0957], ["N", "2i", 0.3198, 0.4367, 0.348], ["H", "2i", 0.0778, 0.8281, 0.1859], ["H", "2i", 0.0917, 0.6948, 0.3296], ["H", "2i", 0.1516, 0.7398, 0.7861], ["H", "2i", 0.1803, 0.5627, 0.4878], ["H", "2i", 0.2662, 0.5249, 0.8681], ["H", "2i", 0.2925, 0.1348, 0.9336], ["H", "2i", 0.3567, 0.3882, 0.4186], ["H", "2i", 0.3657, 0.4236, 0.0265], ["H", "2i", 0.3429, 0.0577, 0.0454], ["H", "2i", 0.4538, 0.3122, 0.2038]], "relaxed_in": "r²SCAN+rVV10", "starting_structure": "a measured one from the Crystallography Open Database"}, "ground_state": {"method": "r²SCAN+rVV10", "program": "dft", "energy_above_hull_meV_per_atom": 165, "magnetic_order": "ferromagnetic", "kind_of_order_is_decided_in_this_method": false}, "notes_on_the_results": {"notes": ["By Löwdin's projections, Cu's d orbitals hold 9.23 electrons, and dxy + dx²−y² − (dxz + dyz)/2 − dz² is −0.59, with z along the axis of Vzz. These counts move charge from anions to cations, so they compare only between sites with like neighbours, and to about 0.03 electron. A positive imbalance makes Vzz more positive, but uneven p orbitals, which aren't counted, often outweigh it.", "Where the asymmetry is near 1, Vzz's sign and axis say little.", "The remaining notes are on the crystal's structure and ground state.", "The magnetic order is undecided, since the lowest states are too close to rank with confidence. The spins lie 7.6 Å or more apart and hardly couple, so they would be paramagnetic at all but the lowest temperatures."]}, "run_times": {"this_property": ["r²SCAN+rVV10 single point with electric field gradients (71 atoms, 64 k-points, spin-polarised): 2.8 min on 16 vCPUs (AMD EPYC).", "r²SCAN+rVV10 single point (71 atoms, 64 k-points, spin-polarised): 4.6 min on 16 vCPUs (AMD EPYC).", "Together these used 2.0 vCPU-hours."]}}